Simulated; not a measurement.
{"property": "XPS core-level shifts at a defect", "host": "monoclinic HfO₂", "formula": "HfO2", "space_group": "P2_1/c", "defect": "F on a site of O next to S on a site of O", "symbol": "F_O–S_O(-1)", "charge": -1, "series": ["Core-level shifts of S in monoclinic HfO₂", "Core-level shifts of F in monoclinic HfO₂", "Core-level shifts of the host's atoms around a guest on a site of O next to S on a site of O in monoclinic HfO₂"], "method": "Every value is calculated by DFT, and not measured, in the plane-wave PAW program VASP 6.6.1. The cell has 144 sites, on a lattice from r²SCAN in our DFT code, with one mean-value k-point, a cutoff of 410 eV and the PAW files F, Hf_sv_GW, O and S_GW. The start is the lowest state of this charge in an earlier search of many sites, shapes and spins, in r²SCAN and HSE06. Its relaxation is in the meta-GGA r²SCAN, as a closed shell. That state's bonds, charges and core levels are used to choose at most three atoms, within 5.5 Å of the defect. On that structure, r²SCAN, the screened hybrid HSE06 and the GGA PBEsol give each one's binding energy as the difference of two total energies (ΔSCF), without and with a whole core hole. Its electron leaves the cell, the valence electrons relax, and the atoms and the other core electrons are held. The hole has no spin, and there is no spin–orbit coupling. Such an energy holds a constant of the PAW file, so only its shift is given, from a reference in the same supercell. Our own code aligns each cell with the perfect one by its far atoms' core levels, and takes out the potential of a charged defect's images, as Kumagai and Oba's point charges (Phys. Rev. B 89, 195205) in the crystal's calculated static permittivity. Bader charges are from critic2, with the smooth valence density summed in the whole density's basins, so they can differ from all-electron ones. The warm-ups start from neutral atoms' density, which in a charged cell draws a harmless warning from VASP's mixer (BRMIX).", "definitions": "A positive shift is to a higher binding energy. It's that between two peaks of one sample, with one Fermi level, in the limit of few defects. A defect that moves the Fermi level also moves all the peaks together, which isn't counted. A charged defect's own potential is counted, with no screening by free carriers or by a nearby defect of the other sign. The initial-state part is from the Kohn–Sham core level in the ground state, and the screening part is the rest, which is negative where the electrons screen the hole better than at the reference. The final state is the one that an SCF with a closed shell reached, and there are no satellites, widths or intensities. Few atoms lie beside a dilute defect, so a shift doesn't show that its peak could be seen. A small v is a vacancy.", "lab_check": "This method missed its lab check, whose mark was a mean miss of 25%. On 36 shifts of a host's atom with one or two known bonds changed, r²SCAN's mean miss was 0.63 eV, or 56% of the measured shifts' mean size (59% in HSE06 and 52% in PBEsol). Of the 34 that were measured at 0.3 eV or more, it gave 33 the right sign and 1 almost no shift, but it gave the smaller shift of Si–H in silicon the wrong sign. All are lines of O, C, Si, Ge or As, so no metal's line was checked, and none was measured at a lone defect in a bulk crystal. They are of the same bond at a surface, at an interface or in a film, where its strain, screening and charge differ. Our shift was too large in 13 of the 14 where our defect was charged (mostly O–H), and too small in 15 of the 22 where it was neutral. On 6 shifts between two forms of a guest, mostly in heavily doped or implanted samples, r²SCAN's mean miss was 2.55 eV (89%), with every sign right. Most of that miss is from two shifts in SiO₂ between forms of opposite charge, which it made about 2.5 times too large.", "known_error": "In our tests in r²SCAN, a cell about twice as large moved 35 shifts at 16 charged defects by a mean 0.02 eV (1.5% of their mean size) and at most 0.08, and 12 shifts at 6 neutral ones by a mean 0.04 eV (6%) and at most 0.15, at a deep defect in silicon. A cutoff of 600 eV with harder PAW files for the light elements moved 20 shifts by a mean 0.01 eV (0.7%). Like atoms' core levels in the perfect cells differ by up to 0.04 eV, and mostly by under 0.01, so a shift of under 0.1 eV means little. Searching 61 defects again, with three times the random moves, found a lower state at 7 of their 183 stable charges (4%).", "notes": ["In our tests on a few gas molecules, the frozen core of this PAW file for S made S 2p shifts about 6% larger than all-electron ΔSCF's in PySCF.", "In our tests on a few gas molecules, this PAW file for Hf, with its frozen core, made Hf 4f shifts from the HfO₂ molecule's line about 0.3 eV (19%) larger than all-electron ΔSCF's in PySCF."], "lines": [{"line": "S 2p", "atom": "S1", "which": "the defect's own S", "neighbours_in_r²SCAN": "4 Hf at 2.36 to 2.68 Å, 5 O at 2.56 to 2.99 Å and 1 F at 2.65 Å", "Bader_charge_in_r²SCAN_e": -1.24, "against": "the line of S_O(0) in the same crystal", "shift_eV": {"r²SCAN": -0.21, "HSE06": -0.24, "PBEsol": -0.16}, "agreement_between_methods": "The three methods agree on the sign. They span 0.08 eV, or 39% of their mean size.", "parts_in_r²SCAN_eV": {"initial_state": -0.03, "screening": -0.18}, "alignment_and_images_included_in_r²SCAN_eV": -0.15, "reference_sites_in_r²SCAN": [{"neighbours": "5 Hf at 2.37 to 3.18 Å and 8 O at 2.68 to 3.00 Å", "Bader_charge_e": -1.11}]}, {"line": "F 1s", "atom": "F2", "which": "the defect's own F", "neighbours_in_r²SCAN": "3 Hf at 2.12 to 2.36 Å, 5 O at 2.47 to 2.68 Å and 1 S at 2.65 Å", "Bader_charge_in_r²SCAN_e": -0.8, "against": "the line of F_O(+1) in the same crystal", "shift_eV": {"r²SCAN": -1.29, "HSE06": -1.32, "PBEsol": -1.21}, "agreement_between_methods": "The three methods agree on the sign. They span 0.11 eV, or 9% of their mean size.", "parts_in_r²SCAN_eV": {"initial_state": -1.06, "screening": -0.23}, "alignment_and_images_included_in_r²SCAN_eV": -0.26, "reference_sites_in_r²SCAN": [{"neighbours": "3 Hf at 2.15 to 2.28 Å and 6 O at 2.48 to 2.77 Å", "Bader_charge_e": -0.79}]}, {"line": "Hf 4f", "atom": "Hf6", "which": "the Hf whose bonds the defect changes most, or one of several such, which is on or near a site of its own, 2.2 Å from the nearest part of the defect", "neighbours_in_r²SCAN": "5 O at 2.12 to 2.21 Å, 1 F at 2.36 Å and 1 S at 2.36 Å", "Bader_charge_in_r²SCAN_e": 2.2, "against": "the line of Hf in the perfect crystal", "note": "With the hole the far atoms feel only part of the charge that they do of a hole in the perfect crystal (70% in r²SCAN and 68% in PBEsol). So some charge may have fallen towards that hole, or another final state may lie close by, and this shift is less sure.", "shift_eV": {"r²SCAN": -1.65, "HSE06": -1.82, "PBEsol": -1.37}, "agreement_between_methods": "The three methods agree on the sign. They span 0.45 eV, or 28% of their mean size.", "parts_in_r²SCAN_eV": {"initial_state": -0.73, "screening": -0.92}, "alignment_and_images_included_in_r²SCAN_eV": -0.08, "reference_sites_in_r²SCAN": [{"neighbours": "7 O at 2.04 to 2.25 Å", "Bader_charge_e": 2.65}]}], "structure_in_r²SCAN": {"shape": "One S lies between the sites, with 4 Hf at 2.36 to 2.68 Å, 5 O at 2.56 to 2.99 Å and 1 F at 2.65 Å. One F lies 0.63 Å from a 3-fold site of O, with 3 Hf at 2.12 to 2.36 Å, 5 O at 2.47 to 2.68 Å and 1 S at 2.65 Å. A 3-fold site of O is empty, 1.16 Å from the S and 3.33 Å from the F. Those two atoms are 2.65 Å apart. The empty site of O is of kind 2 of 2, which has 3 Hf at 2.04 to 2.14 Å in the perfect crystal. The site of O that holds F is of kind 2 of 2, which has 3 Hf at 2.04 to 2.14 Å in the perfect crystal.", "largest_force_eV_per_Å": 0.03, "triplet_above_the_closed_shell_at_this_structure_and_k_point_eV": 0.67, "nearest_and_most_shifted_atoms": {"columns": "atom, x, y and z (Å from the defect's middle), Bader charge (e), and initial-state shift (eV; F 1s, Hf 4f, O 1s and S 2p) from its own site in the perfect crystal, or for one of the defect's own atoms from its reference", "rows": ["S1 0.325 0.397 -0.608 -1.24 -0.03", "F2 -0.037 -1.740 0.923 -0.80 -1.06", "Hf3 -1.040 1.960 -2.157 +2.44 -0.25", "Hf4 1.466 -2.827 -0.112 +2.66 +0.18", "Hf5 1.493 2.485 -0.028 +2.48 -0.33", "Hf6 -1.716 -0.148 0.455 +2.20 -0.73", "Hf7 1.004 -0.576 2.630 +2.65 +0.21", "O8 -0.198 -2.053 3.370 -1.28 -0.19", "O9 0.647 3.103 -1.842 -1.30 +0.02", "O10 2.442 -1.694 1.551 -1.36 +0.08", "O11 2.741 0.900 -1.295 -1.33 -0.41", "O12 -0.247 -3.931 -0.390 -1.29 -0.19", "O13 0.248 0.685 -3.197 -1.28 -0.40", "O14 -0.754 0.387 2.275 -1.32 +0.02", "O15 -2.706 0.840 -1.260 -1.39 +0.02", "Hf16 1.809 -0.538 -2.631 +2.61 -0.15", "Hf17 -3.584 2.415 -0.028 +2.53 -0.51", "Hf18 -0.598 -0.148 -4.861 +2.64 -0.30", "Hf19 4.164 1.999 -2.253 +2.63 -0.39", "Hf20 -4.158 -0.606 2.627 +2.63 -0.36"]}, "references": {"F_O(+1)": "One F lies on a 3-fold site of O, with 3 Hf at 2.15 to 2.28 Å and 6 O at 2.48 to 2.77 Å. The site of O that holds F is of kind 2 of 2, which has 3 Hf at 2.04 to 2.14 Å in the perfect crystal.", "S_O(0)": "One S lies 0.70 Å from a 3-fold site of O, with 4 Hf at 2.37 to 3.05 Å and 8 O at 2.68 to 3.00 Å. The site of O that holds S is of kind 2 of 2, which has 3 Hf at 2.04 to 2.14 Å in the perfect crystal."}, "primitive_cell_Å": ["5.1136 0.0000 -0.0068", "0.0000 5.1816 0.0000", "-0.8647 0.0000 5.2237"], "supercell_matrix": [[-1, 2, -1], [1, 2, 1], [2, -1, -1]], "nearest_image_Å": 12.4}, "run_times": ["r²SCAN relaxation in VASP, with core levels and a triplet's single point, 2 runs (144 atoms): 564 to 954 s each on 16 vCPUs (AMD EPYC).", "r²SCAN relaxation of the perfect cell in VASP, with core levels and Bader charges (144 atoms): 341 s on 16 vCPUs (AMD EPYC).", "r²SCAN relaxation in VASP, with core levels, a triplet's single point and Bader charges (144 atoms): 707 s on 16 vCPUs (AMD EPYC).", "r²SCAN single point in VASP, and its Bader charges in critic2, 4 runs (144 atoms): 274 to 348 s each on 16 vCPUs (AMD EPYC).", "r²SCAN single points without a core hole and with each, in VASP, from a semilocal warm-up, 5 runs (144 atoms): 305 to 972 s each on 16 vCPUs (AMD EPYC, Intel Xeon).", "HSE06 single point without a core hole, in VASP, from a semilocal warm-up, 4 runs (144 atoms): 1,096 to 1,950 s each on 16 vCPUs (AMD EPYC, Intel Xeon).", "HSE06 single point with a core hole, in VASP, from a semilocal warm-up, 8 runs (144 atoms): 1,230 to 2,672 s each on 16 vCPUs (AMD EPYC, Intel Xeon).", "PBEsol single points without a core hole and with each, in VASP, from a semilocal warm-up, 5 runs (144 atoms): 185 to 801 s each on 16 vCPUs (AMD EPYC).", "PBEsol single point without a core hole, in VASP, from a semilocal warm-up (144 atoms): 222 s on 16 vCPUs (AMD EPYC)."]}